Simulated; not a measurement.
{"formula": "Ca10Bi4O3", "space_group": "I4/mmm", "property": "electric field gradients and quadrupole couplings", "method": {"name": "r²SCAN+rVV10", "program": "dft", "known_error": "In our tests on 74 crystals, 83 quadrupole couplings of various elements lay typically 10% from the measured ones, and within 25% four times in five, though small ones can be far off."}, "notes": ["The gradients are for atoms at rest. Vzz is the tensor's principal value of largest size. A coupling is the size of eQVzz/h, for the isotope's tabulated quadrupole moment Q (Stone, IAEA, INDC(NDS)-0833, 2021, and for Bi arXiv:2503.19488). A site's number counts its element's sites in the structure's order. The gradients are calculated with harder PAW data than usual, which can change the gradients at elements other than Bi by about a tenth.", "Spin–orbit coupling is left out, which can move the gradients at and beside Bi. In our tests it moved some heavy elements' by next to nothing, and Bi's in Bi₂Se₃ by over half."], "structure": {"cell": {"a": 4.752, "c": 36.283}, "sites": [["Ca", "4c", 0, 0.5, 0], ["Ca", "4e", 0, 0, 0.0677], ["Ca", "4e", 0, 0, 0.2126], ["Ca", "8g", 0, 0.5, 0.1358], ["Bi", "4e", 0, 0, 0.3012], ["Bi", "4e", 0, 0, 0.4329], ["O", "2a", 0, 0, 0], ["O", "4e", 0, 0, 0.1318]], "relaxed_in": "r²SCAN+rVV10", "starting_structure": "a calculated one from the Alexandria database"}, "values": {"sites": {"Ca1": {"Vzz_1e21_V_per_m2": -4.38, "asymmetry": 0.04, "isotope": "43Ca", "quadrupole_coupling_size_MHz": 4.32, "highest_NQR_line_MHz": 0.925}, "Ca2": {"Vzz_1e21_V_per_m2": -3.94, "asymmetry": 0.0, "isotope": "43Ca", "quadrupole_coupling_size_MHz": 3.88, "highest_NQR_line_MHz": 0.832}, "Ca3": {"Vzz_1e21_V_per_m2": 0.13, "asymmetry": 0.0, "isotope": "43Ca", "quadrupole_coupling_size_MHz": 0.128, "highest_NQR_line_MHz": 0.027}, "Ca4": {"Vzz_1e21_V_per_m2": -4.34, "asymmetry": 0.11, "isotope": "43Ca", "quadrupole_coupling_size_MHz": 4.28, "highest_NQR_line_MHz": 0.917}, "Bi1": {"Vzz_1e21_V_per_m2": -4.88, "asymmetry": 0.0, "Vzz_axis": "along c (towards a neighbouring Ca)", "isotope": "209Bi", "quadrupole_coupling_size_MHz": 49.8, "highest_NQR_line_MHz": 8.29}, "Bi2": {"Vzz_1e21_V_per_m2": 4.43, "asymmetry": 0.0, "Vzz_axis": "along c", "isotope": "209Bi", "quadrupole_coupling_size_MHz": 45.2, "highest_NQR_line_MHz": 7.53}, "O1": {"Vzz_1e21_V_per_m2": 0.78, "asymmetry": 0.0, "isotope": "17O", "quadrupole_coupling_size_MHz": 0.481, "highest_NQR_line_MHz": 0.144}, "O2": {"Vzz_1e21_V_per_m2": 1.1, "asymmetry": 0.0, "isotope": "17O", "quadrupole_coupling_size_MHz": 0.681, "highest_NQR_line_MHz": 0.204}}}, "ground_state": {"method": "r²SCAN+rVV10", "program": "dft", "energy_above_hull_meV_per_atom": 82, "magnetic_order": "none"}, "notes_on_the_results": {"notes": ["By Löwdin's projections, Bi1's p orbital along the axis of Vzz holds 1.41 electrons, and the two across it 1.40 each on average; Bi2's p orbital along the axis of Vzz holds 1.36 electrons, and the two across it 1.37 each on average. These counts move charge from anions to cations, so they compare only between sites with like neighbours, and to about 0.03 electron. In our tests an imbalance of under 0.2 electron followed the gradient poorly.", "At Ca1, Ca2, Ca3, Ca4, O1 and O2, a coarser mesh of k-points may change the gradient by up to a quarter, or by 0.04 × 10²¹ V/m² where it is small."]}, "run_times": {"this_property": ["r²SCAN+rVV10 single point with electric field gradients, 2 runs (17 atoms, 800 eV cutoff): 40 s (256 k-points) and 59 s (484 k-points) on 16 vCPUs (AMD EPYC).", "r²SCAN+rVV10 single point (17 atoms, 256 k-points): 19 s on 16 vCPUs (AMD EPYC).", "Together these used 31 vCPU-minutes."]}}